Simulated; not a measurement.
{"material": "amorphous Al₀.₈Si₀.₂O₁.₆ on monolayer WSe₂", "family": "amorphous insulators on monolayer channels", "design": {"channel": "WSe2", "host": "Al", "guest": "Si", "share": 0.2, "nitrogen": 0}, "what": "one cell of amorphous Al₀.₈Si₀.₂O₁.₆", "formula": "Al36O72Si9", "method": "Quenched from the melt with the learned potential PET-MAD, which also gave the vibrations, and relaxed with its cell in r²SCAN (our DFT code). The gap with vibrations is from one snapshot, so its difference from the gap at rest is noisy. A gap is at Γ. It passes over one filled level for every 20 anions, and up to as many empty ones that are spread over fewer than ten atoms. Our DFT code is version 0.2.0, and VASP is version 6.6.1, in our patched build r10. PET-MAD gives forces in two ways, as the gradient of its energy and by a quicker direct prediction, which needn't agree with it. This cell was quenched with the gradient, and the glasses in the method's own check against measurements with the direct forces. The optical permittivity is from r²SCAN in VASP.", "check_against_measurements": {"summary": "This method failed its check, against 20 barriers for holes by photoemission on MoS₂ and WS₂ of one or more layers. A change of insulator was 1.31 eV off (root mean square), where 0.5 was allowed and predicting no change gives 1.28. The values were 1.0 eV off, and the worst, one each of TiO₂ and ZnO, 2.5 eV. Three changes of channel on silica were 0.95 eV off, against 0.57. Six conduction edges by internal photoemission were from 0.4 eV too low to 1.4 eV too high. These figures are from before hydrogen was tethered to the anions in the melt. The channel's gap, which the barrier for electrons subtracts, is unchecked, as are the density, the permittivity and the bonds.", "properties": {}}, "caveats": ["By our own rule, a cell is partly crystallised if its cations' strongest Bragg peak is over half a perfect crystal's. Glassy ones have 0.15 to 0.4 of it, and some lie between.", "The hybrid's gaps of these glasses can miss those of real films by about 2 eV either way. Silica's is 9.9 eV against a measured 8.9 (Afanas'ev and Stesmans, 2000)."], "quench_ps": 13.8, "partly_crystallised": false, "density_g_cm3": 2.866, "optical_permittivity_zz": 2.616, "gap_ev": {"r2scan": 4.563, "hse06": 5.69, "dielectric_dependent_pbe0": 7.797, "dielectric_dependent_pbe0_with_vibrations": 7.657}, "cations": {"Al": {"anions_around": 4.5, "median_bond_angstrom": 1.807}, "Si": {"anions_around": 4.0, "median_bond_angstrom": 1.61}}, "largest_force_left_ev_angstrom": 0.017, "structure_from_learned_potential": {"lattice_angstrom": [[11.148, 0.0, 0.0], [0.0, 11.148, 0.0], [0.0, 0.0, 11.148]], "sites_fractional": [["Al", 0.983, 0.1933, 0.5941], ["O", 0.7993, 0.8132, 0.3622], ["Al", 0.3883, 0.2773, 0.2128], ["O", 0.7412, 0.4033, 0.5627], ["O", 0.859, 0.4343, 0.3148], ["O", 0.5226, 0.5206, 0.9535], ["O", 0.2369, 0.2459, 0.2239], ["Al", 0.4968, 0.1583, 0.6792], ["O", 0.9744, 0.4703, 0.5361], ["Al", 0.1493, 0.6711, 0.9914], ["O", 0.1175, 0.111, 0.6079], ["O", 0.4724, 0.1395, 0.1974], ["O", 0.7091, 0.8692, 0.6095], ["O", 0.0457, 0.887, 0.7053], ["Al", 0.4089, 0.9888, 0.1723], ["O", 0.6516, 0.0251, 0.0181], ["O", 0.6322, 0.119, 0.6005], ["O", 0.1048, 0.947, 0.9284], ["O", 0.4727, 0.8806, 0.6639], ["O", 0.0185, 0.9053, 0.4319], ["O", 0.9136, 0.1338, 0.2762], ["O", 0.2203, 0.5406, 0.4627], ["O", 0.3855, 0.3966, 0.3131], ["O", 0.9785, 0.0043, 0.0844], ["O", 0.6061, 0.5406, 0.7325], ["Al", 0.2019, 0.5947, 0.7672], ["Si", 0.8728, 0.2606, 0.8288], ["O", 0.5961, 0.7817, 0.8808], ["Al", 0.6042, 0.8673, 0.7385], ["Al", 0.5712, 0.3853, 0.0253], ["Si", 0.3409, 0.5882, 0.5255], ["O", 0.2078, 0.1667, 0.8876], ["Al", 0.2172, 0.3285, 0.8341], ["O", 0.0559, 0.1986, 0.0924], ["O", 0.9557, 0.7948, 0.1814], ["O", 0.115, 0.4564, 0.7962], ["Al", 0.9943, 0.5294, 0.2463], ["Al", 0.7196, 0.4104, 0.2491], ["O", 0.993, 0.6346, 0.3703], ["O", 0.372, 0.392, 0.8305], ["O", 0.158, 0.7786, 0.317], ["Al", 0.0454, 0.8622, 0.0629], ["Al", 0.88, 0.371, 0.4577], ["O", 0.8981, 0.0592, 0.6002], ["Al", 0.6202, 0.869, 0.0231], ["O", 0.6987, 0.0346, 0.2711], ["O", 0.1293, 0.0387, 0.269], ["O", 0.2124, 0.3759, 0.9959], ["Al", 0.0746, 0.5862, 0.4994], ["O", 0.271, 0.9514, 0.7766], ["Al", 0.3553, 0.4625, 0.9743], ["O", 0.3605, 0.6892, 0.2311], ["O", 0.6074, 0.4815, 0.327], ["Al", 0.0686, 0.1034, 0.9544], ["Al", 0.4251, 0.7831, 0.3428], ["Al", 0.1482, 0.2916, 0.3596], ["Al", 0.8637, 0.7092, 0.0696], ["Al", 0.6497, 0.2702, 0.5458], ["Al", 0.052, 0.9618, 0.5724], ["O", 0.3811, 0.7169, 0.48], ["O", 0.7009, 0.4382, 0.0962], ["Al", 0.9892, 0.4826, 0.6964], ["Al", 0.6199, 0.137, 0.1331], ["Al", 0.3324, 0.062, 0.8902], ["O", 0.8816, 0.3704, 0.9226], ["O", 0.5807, 0.8059, 0.3728], ["O", 0.4281, 0.3673, 0.0861], ["O", 0.5306, 0.3113, 0.664], ["O", 0.3477, 0.9254, 0.308], ["O", 0.9529, 0.1482, 0.8657], ["O", 0.3626, 0.1027, 0.6136], ["O", 0.6864, 0.9924, 0.7921], ["O", 0.7333, 0.7996, 0.1113], ["O", 0.4544, 0.4887, 0.519], ["O", 0.4781, 0.1116, 0.829], ["O", 0.9956, 0.7323, 0.9764], ["O", 0.012, 0.2666, 0.4548], ["Al", 0.338, 0.9403, 0.6288], ["O", 0.7805, 0.2232, 0.4432], ["Si", 0.2206, 0.7099, 0.207], ["Si", 0.0214, 0.0905, 0.1917], ["Si", 0.4993, 0.4139, 0.3954], ["O", 0.2211, 0.927, 0.5255], ["O", 0.6107, 0.2359, 0.0019], ["Si", 0.2431, 0.1886, 0.5867], ["Si", 0.7769, 0.1518, 0.3148], ["O", 0.8434, 0.5386, 0.7275], ["O", 0.1385, 0.598, 0.154], ["O", 0.3375, 0.5733, 0.6762], ["O", 0.0803, 0.3945, 0.253], ["O", 0.2539, 0.2302, 0.4523], ["O", 0.9043, 0.5581, 0.119], ["O", 0.708, 0.2466, 0.2243], ["O", 0.7131, 0.6352, 0.543], ["O", 0.5352, 0.8876, 0.1591], ["Al", 0.96, 0.7914, 0.3385], ["Al", 0.1468, 0.3247, 0.1235], ["O", 0.7382, 0.2166, 0.8022], ["O", 0.1756, 0.7412, 0.836], ["Si", 0.1437, 0.8782, 0.8064], ["O", 0.1952, 0.7976, 0.0869], ["Al", 0.6984, 0.7748, 0.4805], ["O", 0.5465, 0.2832, 0.4314], ["Al", 0.6386, 0.1203, 0.8867], ["Al", 0.1893, 0.9255, 0.367], ["Al", 0.4569, 0.4484, 0.7028], ["Al", 0.8228, 0.4837, 0.0062], ["O", 0.3532, 0.0037, 0.0294], ["O", 0.087, 0.6207, 0.6522], ["O", 0.2355, 0.2948, 0.6787], ["O", 0.7651, 0.6198, 0.9509], ["Al", 0.68, 0.8672, 0.257], ["Si", 0.7302, 0.5323, 0.6399], ["O", 0.2697, 0.587, 0.9323], ["Al", 0.6227, 0.6191, 0.8815], ["Al", 0.752, 0.0217, 0.6477], ["O", 0.9379, 0.3054, 0.6992]]}, "structure_after_r2scan": {"lattice_angstrom": [[10.921, 0.031, 0.119], [0.031, 11.254, -0.082], [0.119, -0.082, 11.204]], "sites_fractional": [["Al", 0.9816, 0.1949, 0.5881], ["O", 0.8019, 0.8143, 0.3632], ["Al", 0.387, 0.2738, 0.2111], ["O", 0.7371, 0.4065, 0.5599], ["O", 0.8599, 0.435, 0.3144], ["O", 0.5234, 0.5175, 0.9564], ["O", 0.2334, 0.2388, 0.2227], ["Al", 0.4968, 0.1619, 0.6827], ["O", 0.9714, 0.4721, 0.5369], ["Al", 0.1513, 0.6748, 0.992], ["O", 0.1179, 0.1133, 0.6068], ["O", 0.4728, 0.1378, 0.199], ["O", 0.7125, 0.8699, 0.6082], ["O", 0.0456, 0.8896, 0.7075], ["Al", 0.4063, 0.9892, 0.1731], ["O", 0.6561, 0.0241, 0.0168], ["O", 0.633, 0.1215, 0.5993], ["O", 0.1051, 0.9482, 0.9308], ["O", 0.4742, 0.8746, 0.6657], ["O", 0.0206, 0.9099, 0.4333], ["O", 0.9207, 0.1333, 0.2828], ["O", 0.2191, 0.5373, 0.4638], ["O", 0.3767, 0.3897, 0.3162], ["O", 0.9665, 0.0035, 0.0838], ["O", 0.6002, 0.542, 0.733], ["Al", 0.1988, 0.5948, 0.768], ["Si", 0.8696, 0.2623, 0.8263], ["O", 0.5999, 0.7816, 0.8823], ["Al", 0.6071, 0.8653, 0.7401], ["Al", 0.5715, 0.383, 0.0261], ["Si", 0.3408, 0.5865, 0.5257], ["O", 0.205, 0.1675, 0.8863], ["Al", 0.2149, 0.3282, 0.8331], ["O", 0.0537, 0.194, 0.0918], ["O", 0.9595, 0.7946, 0.184], ["O", 0.1125, 0.4559, 0.7938], ["Al", 0.9973, 0.5318, 0.2468], ["Al", 0.7212, 0.4072, 0.247], ["O", 0.9921, 0.6355, 0.373], ["O", 0.371, 0.392, 0.8313], ["O", 0.1577, 0.7779, 0.319], ["Al", 0.0458, 0.8657, 0.0661], ["Al", 0.8801, 0.3733, 0.4558], ["O", 0.899, 0.0604, 0.5986], ["Al", 0.6242, 0.8697, 0.0246], ["O", 0.7017, 0.0348, 0.2723], ["O", 0.132, 0.0217, 0.2529], ["O", 0.2064, 0.3751, 0.9957], ["Al", 0.0715, 0.5871, 0.5016], ["O", 0.2721, 0.9541, 0.7766], ["Al", 0.3519, 0.461, 0.9751], ["O", 0.3646, 0.69, 0.2303], ["O", 0.6013, 0.4785, 0.3193], ["Al", 0.0632, 0.1036, 0.9518], ["Al", 0.4242, 0.7824, 0.3442], ["Al", 0.157, 0.3001, 0.3612], ["Al", 0.866, 0.7086, 0.0734], ["Al", 0.6476, 0.2716, 0.5439], ["Al", 0.0529, 0.9644, 0.5756], ["O", 0.3792, 0.7139, 0.4796], ["O", 0.7034, 0.4331, 0.0958], ["Al", 0.9863, 0.4822, 0.6961], ["Al", 0.624, 0.1349, 0.1338], ["Al", 0.3305, 0.0627, 0.8921], ["O", 0.8824, 0.3728, 0.9186], ["O", 0.5804, 0.8077, 0.3739], ["O", 0.424, 0.3667, 0.0873], ["O", 0.527, 0.3123, 0.6605], ["O", 0.3481, 0.9239, 0.3091], ["O", 0.9476, 0.1493, 0.8645], ["O", 0.3665, 0.1009, 0.6129], ["O", 0.6853, 0.9939, 0.79], ["O", 0.7363, 0.8011, 0.1132], ["O", 0.4545, 0.4867, 0.5163], ["O", 0.4766, 0.1152, 0.8307], ["O", 0.997, 0.7357, 0.9778], ["O", 0.0162, 0.2719, 0.4538], ["Al", 0.3415, 0.9408, 0.6284], ["O", 0.7827, 0.2252, 0.444], ["Si", 0.2227, 0.7118, 0.206], ["Si", 0.0215, 0.0853, 0.1887], ["Si", 0.4957, 0.4102, 0.3926], ["O", 0.2238, 0.9273, 0.5259], ["O", 0.6103, 0.2331, 0.0066], ["Si", 0.2467, 0.1877, 0.5849], ["Si", 0.7791, 0.1517, 0.3165], ["O", 0.8377, 0.5397, 0.7274], ["O", 0.1403, 0.6016, 0.1537], ["O", 0.3361, 0.5714, 0.6754], ["O", 0.087, 0.399, 0.2535], ["O", 0.2578, 0.2259, 0.4505], ["O", 0.9059, 0.5591, 0.1208], ["O", 0.7136, 0.2441, 0.2241], ["O", 0.7094, 0.6376, 0.5439], ["O", 0.5365, 0.8907, 0.1599], ["Al", 0.9664, 0.7925, 0.34], ["Al", 0.1447, 0.3195, 0.1237], ["O", 0.7317, 0.2205, 0.803], ["O", 0.1799, 0.7435, 0.8349], ["Si", 0.1446, 0.8788, 0.8072], ["O", 0.1993, 0.7987, 0.0875], ["Al", 0.698, 0.7754, 0.4804], ["O", 0.5478, 0.2827, 0.4273], ["Al", 0.6382, 0.1198, 0.889], ["Al", 0.1879, 0.9253, 0.368], ["Al", 0.4542, 0.4486, 0.7033], ["Al", 0.8254, 0.4849, 0.0074], ["O", 0.353, 0.007, 0.0304], ["O", 0.0836, 0.6208, 0.6544], ["O", 0.2402, 0.2936, 0.678], ["O", 0.7651, 0.6187, 0.9554], ["Al", 0.6821, 0.8688, 0.2589], ["Si", 0.7257, 0.5344, 0.6379], ["O", 0.267, 0.5847, 0.9295], ["Al", 0.6228, 0.6181, 0.8835], ["Al", 0.7505, 0.022, 0.6451], ["O", 0.9353, 0.3051, 0.6964]]}, "run_times": ["r²SCAN and HSE06 on the channel in our DFT code, 2 runs (3 to 12 atoms): 24 to 45 s each on 16 vCPUs (AMD EPYC, Intel Xeon).", "melt and quench of the film with PET-MAD, 16 runs (155 atoms): 1,679 to 3,395 s each on 4 vCPUs (AMD EPYC, Intel Xeon).", "relaxation of the sheet on the film with PET-MAD and D3, 16 runs (191 atoms): 512 to 1,064 s each on 4 vCPUs (AMD EPYC).", "r²SCAN+rVV10 relaxation of the stack in our DFT code, 16 runs (191 atoms): 76 to 175 s each on 16 vCPUs (AMD EPYC, Intel Xeon).", "melt, quench and vibrations of the glass with PET-MAD, on its energy's gradient, 6 runs (117 atoms): 5,749 to 5,872 s each on 4 vCPUs (AMD EPYC).", "r²SCAN relaxation of the glass in our DFT code, 6 runs (117 atoms): 71 to 146 s each on 16 vCPUs (AMD EPYC).", "levels of the glass in our DFT code, once with HSE06 and twice with dielectric-dependent PBE0, 6 runs (117 atoms): 137 to 496 s each on 16 vCPUs (AMD EPYC, Intel Xeon)."]}